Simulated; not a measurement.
{"formula": "NaYCo2F8", "space_group": "Cmmm", "property": "effective masses", "method": {"name": "r²SCAN+U without spin–orbit coupling or phonons, as the bare bands' conductivity masses, averaged over each edge's carriers at 300 K", "program": "The DFT code and BoltzTraP2 26.3.1"}, "notes": ["A carrier's mass is the harmonic mean over directions.", "The distance to the next band is the least at one k-point, among the states within 0.1 eV of the edge.", "The moments are held in their order, which a real crystal may have lost at 300 K. Another order, even of nearly the same energy, can halve or double a heavy mass.", "Values are capped at 50 mₑ. A heavier mass is only rough, and the interpolation's noise can make it far too light.", "These masses can depend strongly on the U, and with the same U two codes differed by a quarter in one of our tests. Real carriers in such a crystal may hop as small polarons, which are left out.", "The remaining notes are on the crystal's structure and ground state.", "In our tests on five chlorides and bromides, the gap in r²SCAN with a U was up to 1.5 eV too narrow. We have tested no fluoride, whose gap may be several eV too narrow.", "r²SCAN+U can choose the wrong magnetic order, or give one to a crystal that really has none."], "caution": "Some of these results are doubtful; see the notes after them.", "structure": {"cell": {"a": 6.965, "b": 7.009, "c": 6.597}, "sites": [["Na", "2a", 0, 0, 0], ["Y", "2d", 0, 0, 0.5], ["Co", "4l", 0, 0.5, 0.2382], ["F", "4i", 0, 0.3179, 0], ["F", "4j", 0, 0.315, 0.5], ["F", "8o", 0.2111, 0, 0.2604]], "relaxed_in": "r²SCAN+U (U = 2.3 eV on Co)", "starting_structure": "a calculated one from the Alexandria database"}, "values": {"electron_mass_mₑ": "over 50", "electron_masses_by_direction_mₑ": {"along a": "over 50", "along c": "over 50", "along b": "over 50"}, "electron_density_of_states_mass_mₑ": 32, "effective_density_of_conduction_states_at_300_K_per_cm3": 4.5e+21, "distance_to_the_next_conduction_band_of_its_spin_eV": 0.12, "hole_mass_mₑ": "over 50", "hole_masses_by_direction_mₑ": {"along a": 26, "along c": "over 50", "along b": "over 50"}, "hole_density_of_states_mass_mₑ": 22, "effective_density_of_valence_states_at_300_K_per_cm3": 2.7e+21, "distance_to_the_next_valence_band_of_its_spin_eV": 0.16}, "ground_state": {"method": "r²SCAN+U", "program": "dft", "energy_above_hull_meV_per_atom": 77, "magnetic_order": "antiferromagnetic"}, "notes_on_the_results": {"notes": ["Electrons: 100 mₑ along a, 380 along c and 1300 along b, with a harmonic mean of 230. Their density-of-states mass, with all bands and valleys, is 31.6 mₑ. At the edge's own wavevector, the next band of its spin lies 0.15 eV higher. Among the states within 0.1 eV of the edge, that vertical distance falls to about 0.12 eV.", "Holes: 26.1 mₑ along a, 1200 along c and 1400 along b, with a harmonic mean of 75. Their density-of-states mass, with all bands and valleys, is 22.5 mₑ. At the edge's own wavevector, the next band of its spin lies 0.23 eV lower. Among the states within 0.1 eV of the edge, that vertical distance falls to about 0.16 eV.", "The magnetic cell is twice as large as the crystal's primitive cell. That folds the bands, so the next band can be the same one, brought from another wavevector."], "on_the_method": {"known_error": "We have no test on magnets or on bands as narrow as its electrons' and holes', whose masses depend strongly on the functional and the U, and whose real carriers often hop as small polarons."}}, "run_times": {"this_property": ["r²SCAN+U single point with band energies, 5 runs (24 atoms, 128 k-points, spin-polarised): from 14 s (bands at 1 k-point) to 3.0 min (bands at 320 k-points) on 16 vCPUs, summing to 5.9 min.", "BoltzTraP2, band interpolation and Boltzmann transport (24 atoms, 12 bands, 38 irreducible k-points): 7 s on 4 vCPUs (AMD EPYC).", "Together these used 95 vCPU-minutes."]}}